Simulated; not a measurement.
{"material": "amorphous HfO₂ on InGaP₂", "family": "amorphous insulators on silicon, germanium and other cubic channels", "design": {"channel": "InGaP2", "host": "Hf", "guest": "Hf", "share": 0.3, "nitrogen": 0}, "what": "one periodic stack of amorphous HfO₂ and InGaP₂(001), with two interfaces", "formula": "Ga24Hf42In24O96P40", "method": "A stack is periodic, with two abrupt interfaces on InGaP₂(001), and has no native oxide, interlayer, hydrogen or fixed charge. Both of the channel's faces end in Ga and In. The insulator has just enough extra anions to take the electrons of the faces' cut bonds. The channel is an unstrained, ordered cell of eight atoms, and not a random alloy. The insulator was melted and quenched between the faces by the learned potential PET-MAD, with every mass set to 25 u, under restraints that keep the channel whole, its back bonds free of anions, the anions apart and the film unpolarised. Then r²SCAN relaxed it for up to about eight steps at one k-point, with the channel's inner planes held, and lined up the two sides by the potentials at their atoms. The insulator's edges are medians over 6 cells of the glass alone, which PET-MAD quenched and r²SCAN relaxed. They are from PBE0 with 1/ε∞ of exact exchange, in one snapshot of PET-MAD's zero-point and 300 K vibrations. The channel's edges are HSE06's at r²SCAN's lattice, with the valence edge raised as spin–orbit coupling raises r²SCAN's. The code is our DFT code, but for the channel's lattice and spin–orbit shift and the glass's ε∞, which are VASP's.", "check_against_measurements": {"summary": "This method failed its check, against internal photoemission from one group on 12 channels and photoemission from seven groups on silicon. Between channels, a change in the insulator's conduction edge over the channel's valence edge was 0.68 eV off (root mean square), where 0.5 was allowed and predicting no change gives 0.70. A change of insulator was 0.69 eV off for electrons, against 0.64, and 0.87 for holes, against 0.92. Without silica, both were about twice as far off as predicting no change. Against internal photoemission, the conduction edges of insulators other than silica lay 0.5 eV too low on silicon, on average, and 0.5 eV too high on germanium. Barriers for holes were 0.7 eV too high on average, and Al₂O₃'s and HfO₂'s on silicon 0.9 to 2.3 eV too high. Nine of the alloy channels weren't compared, SiGe among them. The channel's gap, which the barrier for electrons subtracts, is unchecked, as are the density, the permittivity and the bonds.", "properties": {}}, "caveats": ["The potential feels no long-range field, and it sets where the ions near the interface end up, and so the interface's dipole. Melting eight pairs again in r²SCAN moved their mean barriers by up to 0.7 eV, and the standard errors leave that out.", "A stack has a gap if r²SCAN gives it over 0.3 eV at its one k-point. The others are averaged in, and the mean is unsound if they are the majority.", "By our own rule, a cell is partly crystallised if its cations' strongest Bragg peak is over half a perfect crystal's. Glassy ones have 0.15 to 0.4 of it, and some lie between.", "The hybrid's gaps of these glasses can miss those of real films by about 2 eV either way. Silica's is 9.9 eV against a measured 8.9 (Afanas'ev and Stesmans, 2000)."], "this_stack": {"electron_barrier_ev": 1.981, "hole_barrier_ev": 2.509, "r2scan_gap_at_one_k_point_ev": 1.863}, "mean_of_all_stacks": {"electron_barrier_ev": 2.104, "hole_barrier_ev": 2.387, "percent_with_a_gap": 100.0}, "partly_crystallised": false, "strongest_bragg_peak_of_the_cations": 0.166, "mean_atom_of_the_channel_faces": {"bonds_to_insulator_anions": 2.312, "bonds_to_insulator_cations": 0.0, "bonds_along_the_face": 0.0, "share_with_under_four_bonds": 0.0}, "largest_force_left_ev_angstrom": 0.143, "quench_ps": 13.8, "structure_from_learned_potential": {"lattice_angstrom": [[11.355, 0.0, 0.0], [0.0, 11.355, 0.0], [0.0, 0.0, 30.086]], "sites_fractional": [["Ga", 0.0464, 0.9939, 0.4686], ["In", 0.244, 0.2636, 0.4808], ["Ga", 0.007, 0.538, 0.4742], ["In", 0.2651, 0.7342, 0.4779], ["Ga", 0.4781, 0.0012, 0.4639], ["In", 0.7208, 0.2058, 0.4729], ["Ga", 0.5414, 0.4795, 0.4685], ["In", 0.7123, 0.72, 0.4823], ["P", 0.111, 0.3874, 0.4294], ["P", 0.3739, 0.1439, 0.4226], ["P", 0.1332, 0.8559, 0.4213], ["P", 0.4047, 0.6146, 0.428], ["P", 0.6327, 0.3549, 0.4188], ["P", 0.8934, 0.1123, 0.4324], ["P", 0.6112, 0.8693, 0.4282], ["P", 0.875, 0.6393, 0.4269], ["Ga", 0.0017, 0.2549, 0.3807], ["In", 0.2522, 0.0029, 0.3769], ["Ga", 0.998, 0.7496, 0.3773], ["In", 0.2537, 0.5006, 0.3796], ["Ga", 0.4977, 0.2487, 0.375], ["In", 0.7508, 0.9951, 0.38], ["Ga", 0.5006, 0.7489, 0.378], ["In", 0.7578, 0.5042, 0.3773], ["P", 0.1144, 0.125, 0.3302], ["P", 0.3856, 0.375, 0.3302], ["P", 0.1144, 0.625, 0.3302], ["P", 0.3856, 0.875, 0.3302], ["P", 0.6144, 0.125, 0.3302], ["P", 0.8856, 0.375, 0.3302], ["P", 0.6144, 0.625, 0.3302], ["P", 0.8856, 0.875, 0.3302], ["Ga", 0.0, 0.0, 0.2831], ["In", 0.25, 0.25, 0.2831], ["Ga", 0.0, 0.5, 0.2831], ["In", 0.25, 0.75, 0.2831], ["Ga", 0.5, 0.0, 0.2831], ["In", 0.75, 0.25, 0.2831], ["Ga", 0.5, 0.5, 0.2831], ["In", 0.75, 0.75, 0.2831], ["P", 0.1144, 0.375, 0.2359], ["P", 0.3856, 0.125, 0.2359], ["P", 0.1144, 0.875, 0.2359], ["P", 0.3856, 0.625, 0.2359], ["P", 0.6144, 0.375, 0.2359], ["P", 0.8856, 0.125, 0.2359], ["P", 0.6144, 0.875, 0.2359], ["P", 0.8856, 0.625, 0.2359], ["Ga", 0.0, 0.25, 0.1887], ["In", 0.25, 0.0, 0.1887], ["Ga", 0.0, 0.75, 0.1887], ["In", 0.25, 0.5, 0.1887], ["Ga", 0.5, 0.25, 0.1887], ["In", 0.75, 0.0, 0.1887], ["Ga", 0.5, 0.75, 0.1887], ["In", 0.75, 0.5, 0.1887], ["P", 0.1144, 0.125, 0.1415], ["P", 0.3856, 0.375, 0.1415], ["P", 0.1144, 0.625, 0.1415], ["P", 0.3856, 0.875, 0.1415], ["P", 0.6144, 0.125, 0.1415], ["P", 0.8856, 0.375, 0.1415], ["P", 0.6144, 0.625, 0.1415], ["P", 0.8856, 0.875, 0.1415], ["Ga", 0.997, 0.0016, 0.0921], ["In", 0.2509, 0.2496, 0.0947], ["Ga", 0.0054, 0.4992, 0.0933], ["In", 0.2502, 0.7531, 0.0902], ["Ga", 0.4977, 0.9966, 0.0963], ["In", 0.7518, 0.2527, 0.0944], ["Ga", 0.5001, 0.5033, 0.0938], ["In", 0.7589, 0.7445, 0.0942], ["P", 0.1373, 0.3906, 0.0478], ["P", 0.3782, 0.1124, 0.0488], ["P", 0.1081, 0.8779, 0.0402], ["P", 0.3984, 0.6308, 0.0433], ["P", 0.6139, 0.3754, 0.0461], ["P", 0.8966, 0.143, 0.0438], ["P", 0.6216, 0.8784, 0.0516], ["P", 0.9001, 0.6288, 0.045], ["Ga", 0.0248, 0.2774, 0.9987], ["In", 0.2126, 0.0382, 0.9964], ["Ga", 0.0399, 0.7252, 0.9863], ["In", 0.2875, 0.4936, 0.9908], ["Ga", 0.4861, 0.2453, 0.0063], ["In", 0.7239, 0.0366, 0.01], ["Ga", 0.5367, 0.746, 0.9994], ["In", 0.7611, 0.5018, 0.0019], ["O", 0.366, 0.3701, 0.8685], ["O", 0.6153, 0.3003, 0.8462], ["Hf", 0.1012, 0.8496, 0.7409], ["Hf", 0.2745, 0.539, 0.8752], ["O", 0.621, 0.5067, 0.7853], ["Hf", 0.7232, 0.428, 0.7366], ["Hf", 0.723, 0.0968, 0.726], ["O", 0.5835, 0.8259, 0.623], ["O", 0.6839, 0.1732, 0.6557], ["Hf", 0.7707, 0.4515, 0.5535], ["Hf", 0.61, 0.0135, 0.6348], ["Hf", 0.4232, 0.9625, 0.7439], ["O", 0.4225, 0.3596, 0.7644], ["Hf", 0.2472, 0.0015, 0.5362], ["O", 0.5837, 0.4071, 0.6914], ["Hf", 0.9277, 0.965, 0.6571], ["Hf", 0.4767, 0.9809, 0.9156], ["O", 0.3405, 0.1618, 0.538], ["O", 0.3902, 0.5557, 0.9337], ["O", 0.3274, 0.7204, 0.6338], ["O", 0.8141, 0.3352, 0.7852], ["O", 0.088, 0.9067, 0.5237], ["O", 0.6329, 0.0144, 0.8805], ["O", 0.1025, 0.9814, 0.6856], ["O", 0.7558, 0.9651, 0.678], ["O", 0.1496, 0.105, 0.492], ["Hf", 0.2274, 0.868, 0.8937], ["O", 0.416, 0.3334, 0.5894], ["O", 0.9123, 0.3774, 0.5984], ["O", 0.7534, 0.0336, 0.7855], ["Hf", 0.8326, 0.2554, 0.6451], ["Hf", 0.9727, 0.2574, 0.7631], ["O", 0.0743, 0.1032, 0.7744], ["O", 0.0393, 0.4105, 0.7753], ["O", 0.6707, 0.5389, 0.5038], ["O", 0.9332, 0.8712, 0.7214], ["O", 0.7737, 0.2128, 0.9019], ["Hf", 0.1452, 0.6453, 0.6433], ["Hf", 0.8661, 0.7028, 0.7318], ["O", 0.3667, 0.3188, 0.9729], ["O", 0.1218, 0.2646, 0.7144], ["O", 0.3083, 0.0694, 0.6678], ["O", 0.0937, 0.6585, 0.5052], ["O", 0.7531, 0.5909, 0.6903], ["O", 0.3521, 0.2917, 0.672], ["O", 0.9826, 0.0545, 0.9003], ["Hf", 0.6919, 0.9037, 0.8203], ["O", 0.3648, 0.1358, 0.75], ["O", 0.0974, 0.8184, 0.9344], ["O", 0.6471, 0.2526, 0.7442], ["O", 0.8348, 0.8861, 0.8647], ["O", 0.3547, 0.6573, 0.5341], ["Hf", 0.8138, 0.032, 0.9046], ["O", 0.5205, 0.6343, 0.6885], ["O", 0.9262, 0.1171, 0.627], ["O", 0.2426, 0.9485, 0.758], ["O", 0.5689, 0.1122, 0.4983], ["Hf", 0.595, 0.2367, 0.9089], ["Hf", 0.2018, 0.1071, 0.7233], ["O", 0.8938, 0.6631, 0.8427], ["O", 0.7592, 0.6094, 0.5997], ["O", 0.2112, 0.5319, 0.8151], ["O", 0.2529, 0.5492, 0.6931], ["O", 0.1773, 0.4173, 0.9161], ["O", 0.356, 0.9141, 0.492], ["O", 0.4345, 0.1597, 0.9073], ["Hf", 0.0804, 0.4307, 0.5777], ["O", 0.9026, 0.8429, 0.6095], ["O", 0.5464, 0.0593, 0.708], ["O", 0.3953, 0.9118, 0.864], ["O", 0.4579, 0.5722, 0.8492], ["O", 0.378, 0.7411, 0.7684], ["Hf", 0.3136, 0.1861, 0.6141], ["Hf", 0.483, 0.2576, 0.7174], ["O", 0.4547, 0.388, 0.5086], ["O", 0.9379, 0.4596, 0.5229], ["O", 0.2085, 0.3982, 0.5307], ["Hf", 0.0368, 0.5533, 0.8118], ["O", 0.1446, 0.1946, 0.9663], ["O", 0.5952, 0.1429, 0.9716], ["O", 0.2037, 0.1539, 0.8696], ["O", 0.0311, 0.7012, 0.7685], ["O", 0.1271, 0.5899, 0.9732], ["O", 0.9726, 0.6621, 0.6776], ["Hf", 0.7336, 0.8108, 0.5833], ["O", 0.8569, 0.3914, 0.6897], ["O", 0.6316, 0.6269, 0.9693], ["O", 0.7144, 0.9846, 0.5851], ["O", 0.846, 0.7692, 0.5295], ["O", 0.801, 0.951, 0.9587], ["O", 0.2282, 0.5227, 0.6018], ["O", 0.6022, 0.7677, 0.5391], ["Hf", 0.4545, 0.7492, 0.5806], ["O", 0.6135, 0.7424, 0.8496], ["O", 0.3565, 0.8992, 0.5821], ["Hf", 0.0667, 0.0831, 0.8446], ["Hf", 0.4403, 0.7566, 0.829], ["O", 0.1711, 0.2972, 0.6156], ["Hf", 0.2001, 0.3853, 0.6763], ["O", 0.7071, 0.3997, 0.615], ["Hf", 0.0169, 0.5066, 0.9261], ["O", 0.7483, 0.7728, 0.7779], ["O", 0.9459, 0.4412, 0.8664], ["Hf", 0.8859, 0.533, 0.6453], ["O", 0.3986, 0.8687, 0.6894], ["Hf", 0.6085, 0.5362, 0.6458], ["Hf", 0.2775, 0.2609, 0.9145], ["O", 0.1996, 0.0486, 0.5975], ["Hf", 0.4921, 0.4087, 0.8194], ["O", 0.0918, 0.6228, 0.8777], ["Hf", 0.8153, 0.331, 0.8512], ["O", 0.0996, 0.8964, 0.8483], ["O", 0.0112, 0.6045, 0.5914], ["O", 0.4944, 0.569, 0.5954], ["O", 0.9434, 0.2106, 0.8312], ["O", 0.5056, 0.8433, 0.9526], ["Hf", 0.5151, 0.2317, 0.5473], ["O", 0.5267, 0.9062, 0.7934], ["O", 0.591, 0.3908, 0.9373], ["O", 0.06, 0.4704, 0.6514], ["O", 0.8422, 0.5568, 0.7703], ["O", 0.6893, 0.2975, 0.5342], ["O", 0.1871, 0.7704, 0.6938], ["Hf", 0.3689, 0.6893, 0.7031], ["Hf", 0.3594, 0.4836, 0.5585], ["Hf", 0.012, 0.7651, 0.5555], ["O", 0.9296, 0.3926, 0.9677], ["O", 0.4946, 0.1211, 0.6014], ["O", 0.925, 0.667, 0.9389], ["Hf", 0.9681, 0.7711, 0.8857], ["O", 0.1276, 0.8028, 0.6078], ["O", 0.8784, 0.1733, 0.7116], ["O", 0.703, 0.5085, 0.8723], ["Hf", 0.2573, 0.9037, 0.6407], ["Hf", 0.7304, 0.6208, 0.8212], ["O", 0.3015, 0.7206, 0.8718], ["O", 0.2985, 0.9789, 0.9389], ["Hf", 0.5605, 0.5499, 0.9155]]}, "structure_after_r2scan": {"lattice_angstrom": [[11.355, 0.0, 0.0], [0.0, 11.355, 0.0], [0.0, 0.0, 30.086]], "sites_fractional": [["Ga", 0.0389, 0.9923, 0.4684], ["In", 0.2371, 0.2623, 0.4808], ["Ga", 0.9987, 0.5361, 0.4747], ["In", 0.2569, 0.7338, 0.4777], ["Ga", 0.4712, 0.9993, 0.4649], ["In", 0.7114, 0.2021, 0.474], ["Ga", 0.533, 0.4776, 0.4689], ["In", 0.7027, 0.7178, 0.4824], ["P", 0.1056, 0.3864, 0.4295], ["P", 0.37, 0.1432, 0.4229], ["P", 0.1273, 0.8542, 0.4215], ["P", 0.4002, 0.6149, 0.4284], ["P", 0.6273, 0.3526, 0.4196], ["P", 0.8863, 0.1118, 0.4333], ["P", 0.6053, 0.8684, 0.4286], ["P", 0.8694, 0.6392, 0.427], ["Ga", 0.0003, 0.2547, 0.3803], ["In", 0.2494, 0.0003, 0.3775], ["Ga", 0.9944, 0.7468, 0.3771], ["In", 0.2513, 0.4987, 0.38], ["Ga", 0.4951, 0.2464, 0.3751], ["In", 0.7477, 0.9932, 0.3805], ["Ga", 0.4979, 0.7472, 0.3779], ["In", 0.7543, 0.5008, 0.3779], ["P", 0.1144, 0.125, 0.3302], ["P", 0.3856, 0.375, 0.3302], ["P", 0.1144, 0.625, 0.3302], ["P", 0.3856, 0.875, 0.3302], ["P", 0.6144, 0.125, 0.3302], ["P", 0.8856, 0.375, 0.3302], ["P", 0.6144, 0.625, 0.3302], ["P", 0.8856, 0.875, 0.3302], ["Ga", 0.0, 0.0, 0.2831], ["In", 0.25, 0.25, 0.2831], ["Ga", 0.0, 0.5, 0.2831], ["In", 0.25, 0.75, 0.2831], ["Ga", 0.5, 0.0, 0.2831], ["In", 0.75, 0.25, 0.2831], ["Ga", 0.5, 0.5, 0.2831], ["In", 0.75, 0.75, 0.2831], ["P", 0.1144, 0.375, 0.2359], ["P", 0.3856, 0.125, 0.2359], ["P", 0.1144, 0.875, 0.2359], ["P", 0.3856, 0.625, 0.2359], ["P", 0.6144, 0.375, 0.2359], ["P", 0.8856, 0.125, 0.2359], ["P", 0.6144, 0.875, 0.2359], ["P", 0.8856, 0.625, 0.2359], ["Ga", 0.0, 0.25, 0.1887], ["In", 0.25, 0.0, 0.1887], ["Ga", 0.0, 0.75, 0.1887], ["In", 0.25, 0.5, 0.1887], ["Ga", 0.5, 0.25, 0.1887], ["In", 0.75, 0.0, 0.1887], ["Ga", 0.5, 0.75, 0.1887], ["In", 0.75, 0.5, 0.1887], ["P", 0.1144, 0.125, 0.1415], ["P", 0.3856, 0.375, 0.1415], ["P", 0.1144, 0.625, 0.1415], ["P", 0.3856, 0.875, 0.1415], ["P", 0.6144, 0.125, 0.1415], ["P", 0.8856, 0.375, 0.1415], ["P", 0.6144, 0.625, 0.1415], ["P", 0.8856, 0.875, 0.1415], ["Ga", 0.9956, 0.0012, 0.0921], ["In", 0.2489, 0.2516, 0.0945], ["Ga", 0.0023, 0.5013, 0.0933], ["In", 0.2483, 0.7544, 0.0902], ["Ga", 0.4954, 0.9975, 0.096], ["In", 0.7492, 0.2546, 0.0943], ["Ga", 0.4992, 0.5034, 0.0934], ["In", 0.7565, 0.7468, 0.094], ["P", 0.1301, 0.3898, 0.0474], ["P", 0.3757, 0.1141, 0.0481], ["P", 0.1034, 0.8769, 0.0404], ["P", 0.3934, 0.6292, 0.0434], ["P", 0.6107, 0.3747, 0.0445], ["P", 0.8912, 0.1421, 0.0437], ["P", 0.6151, 0.8762, 0.0508], ["P", 0.896, 0.6299, 0.0443], ["Ga", 0.0153, 0.2765, 0.9987], ["In", 0.2054, 0.0411, 0.9978], ["Ga", 0.0297, 0.7233, 0.9861], ["In", 0.2765, 0.4944, 0.9912], ["Ga", 0.4799, 0.2475, 0.0035], ["In", 0.7157, 0.0373, 0.0101], ["Ga", 0.5318, 0.7407, 0.9987], ["In", 0.7599, 0.499, 0.0011], ["O", 0.353, 0.369, 0.8684], ["O", 0.6003, 0.2975, 0.8445], ["Hf", 0.085, 0.8504, 0.741], ["Hf", 0.2602, 0.5393, 0.8748], ["O", 0.6059, 0.5064, 0.785], ["Hf", 0.7078, 0.4268, 0.7366], ["Hf", 0.7084, 0.0947, 0.726], ["O", 0.5718, 0.8212, 0.6236], ["O", 0.6684, 0.1702, 0.6558], ["Hf", 0.7595, 0.4503, 0.5539], ["Hf", 0.5927, 0.0105, 0.6353], ["Hf", 0.4083, 0.9602, 0.7448], ["O", 0.4095, 0.357, 0.7646], ["Hf", 0.2378, 0.0007, 0.536], ["O", 0.5682, 0.4054, 0.6912], ["Hf", 0.9124, 0.9661, 0.6573], ["Hf", 0.464, 0.9769, 0.9178], ["O", 0.3291, 0.1614, 0.5376], ["O", 0.3765, 0.5543, 0.9336], ["O", 0.3137, 0.7203, 0.6342], ["O", 0.8003, 0.3339, 0.7844], ["O", 0.0787, 0.9057, 0.5233], ["O", 0.6178, 0.0197, 0.8816], ["O", 0.0872, 0.9816, 0.6854], ["O", 0.7404, 0.9635, 0.6778], ["O", 0.1425, 0.103, 0.4907], ["Hf", 0.2132, 0.869, 0.894], ["O", 0.4023, 0.3336, 0.5896], ["O", 0.8981, 0.3779, 0.5991], ["O", 0.7414, 0.0343, 0.786], ["Hf", 0.8155, 0.2548, 0.6448], ["Hf", 0.9587, 0.2567, 0.7622], ["O", 0.06, 0.1019, 0.774], ["O", 0.0242, 0.4112, 0.7734], ["O", 0.6618, 0.5374, 0.5038], ["O", 0.9173, 0.8707, 0.7212], ["O", 0.7623, 0.2116, 0.9006], ["Hf", 0.1309, 0.6455, 0.6436], ["Hf", 0.8506, 0.7025, 0.7318], ["O", 0.3529, 0.3176, 0.9732], ["O", 0.1059, 0.2625, 0.7139], ["O", 0.2938, 0.0694, 0.6677], ["O", 0.0821, 0.6581, 0.5055], ["O", 0.7384, 0.5903, 0.69], ["O", 0.3366, 0.2913, 0.6727], ["O", 0.9688, 0.0549, 0.8997], ["Hf", 0.6778, 0.9039, 0.8201], ["O", 0.3508, 0.1338, 0.7499], ["O", 0.0839, 0.816, 0.9344], ["O", 0.6335, 0.2512, 0.7433], ["O", 0.8194, 0.8853, 0.8651], ["O", 0.3429, 0.6562, 0.5341], ["Hf", 0.8009, 0.0306, 0.905], ["O", 0.505, 0.631, 0.689], ["O", 0.9078, 0.1166, 0.6262], ["O", 0.2282, 0.9478, 0.7573], ["O", 0.5589, 0.1107, 0.4994], ["Hf", 0.5819, 0.2262, 0.9058], ["Hf", 0.1882, 0.1066, 0.723], ["O", 0.8785, 0.6625, 0.8427], ["O", 0.746, 0.6057, 0.5994], ["O", 0.1968, 0.5288, 0.8148], ["O", 0.2395, 0.5495, 0.6926], ["O", 0.1628, 0.4158, 0.915], ["O", 0.3483, 0.9125, 0.4923], ["O", 0.4184, 0.1557, 0.9088], ["Hf", 0.0668, 0.4308, 0.5775], ["O", 0.8882, 0.844, 0.6098], ["O", 0.5322, 0.0567, 0.7088], ["O", 0.3833, 0.9101, 0.8658], ["O", 0.4428, 0.5722, 0.849], ["O", 0.3677, 0.7453, 0.7682], ["Hf", 0.2998, 0.1866, 0.6143], ["Hf", 0.4687, 0.255, 0.7174], ["O", 0.4428, 0.3874, 0.5085], ["O", 0.9274, 0.4577, 0.5229], ["O", 0.1951, 0.3965, 0.5306], ["Hf", 0.0221, 0.5517, 0.811], ["O", 0.1338, 0.1937, 0.9659], ["O", 0.5861, 0.1392, 0.9704], ["O", 0.1914, 0.149, 0.8706], ["O", 0.0155, 0.7007, 0.7683], ["O", 0.1174, 0.589, 0.9718], ["O", 0.9584, 0.6615, 0.678], ["Hf", 0.7203, 0.8111, 0.5833], ["O", 0.8417, 0.3896, 0.69], ["O", 0.6225, 0.6165, 0.9694], ["O", 0.6952, 0.9839, 0.5848], ["O", 0.8339, 0.7714, 0.5296], ["O", 0.7933, 0.9496, 0.9591], ["O", 0.2133, 0.5243, 0.6009], ["O", 0.5895, 0.7657, 0.5391], ["Hf", 0.4421, 0.7472, 0.5807], ["O", 0.5997, 0.7429, 0.849], ["O", 0.3455, 0.8985, 0.5826], ["Hf", 0.0536, 0.0838, 0.8443], ["Hf", 0.4265, 0.7569, 0.8298], ["O", 0.1579, 0.2983, 0.616], ["Hf", 0.1852, 0.3853, 0.6769], ["O", 0.6911, 0.3958, 0.6149], ["Hf", 0.0051, 0.5061, 0.9253], ["O", 0.7338, 0.7734, 0.778], ["O", 0.9322, 0.4409, 0.8656], ["Hf", 0.873, 0.5329, 0.6456], ["O", 0.3842, 0.8691, 0.6894], ["Hf", 0.5943, 0.5341, 0.6461], ["Hf", 0.2654, 0.2607, 0.9147], ["O", 0.1882, 0.0477, 0.5969], ["Hf", 0.478, 0.4086, 0.8192], ["O", 0.0773, 0.6218, 0.8768], ["Hf", 0.8025, 0.3296, 0.8504], ["O", 0.0843, 0.896, 0.8485], ["O", 0.9967, 0.6051, 0.5916], ["O", 0.4795, 0.568, 0.5959], ["O", 0.9331, 0.2133, 0.8306], ["O", 0.4995, 0.8346, 0.9514], ["Hf", 0.5033, 0.2319, 0.5478], ["O", 0.5123, 0.9092, 0.795], ["O", 0.5726, 0.3794, 0.9358], ["O", 0.0466, 0.4706, 0.6516], ["O", 0.8263, 0.5569, 0.7702], ["O", 0.6782, 0.2964, 0.5346], ["O", 0.1721, 0.7708, 0.6942], ["Hf", 0.3548, 0.6896, 0.7031], ["Hf", 0.3454, 0.4826, 0.5585], ["Hf", 0.0002, 0.7645, 0.5552], ["O", 0.9178, 0.3934, 0.9681], ["O", 0.4802, 0.1223, 0.602], ["O", 0.9122, 0.6644, 0.9384], ["Hf", 0.9541, 0.7698, 0.8853], ["O", 0.1148, 0.802, 0.6074], ["O", 0.8637, 0.1701, 0.7111], ["O", 0.6875, 0.5052, 0.8716], ["Hf", 0.2438, 0.903, 0.6406], ["Hf", 0.7148, 0.6206, 0.8212], ["O", 0.2849, 0.7209, 0.8713], ["O", 0.2882, 0.9706, 0.9415], ["Hf", 0.5466, 0.5407, 0.9166]]}, "definitions": "The barrier for holes is the channel's valence edge less the insulator's, and that for electrons is the insulator's conduction edge less the channel's. By our own rule, the glass's valence edge passes over one filled level for every 20 anions, which in oxides usually puts it 0.2 to 0.7 eV under the highest, and with nitrogen can put it further. Its conduction edge passes over up to as many empty levels that are spread over fewer than ten atoms.", "run_times": ["r²SCAN and HSE06 on the channel's crystal in our DFT code (8 atoms): 85 s on 16 vCPUs (Intel Xeon).", "melt, quench and vibrations of the glass with PET-MAD, 6 runs (99 atoms): 858 to 1,550 s each on 4 vCPUs (AMD EPYC, Intel Xeon).", "r²SCAN relaxation of the glass in our DFT code, 6 runs (99 atoms): 121 to 575 s each on 16 vCPUs (AMD EPYC, Intel Xeon).", "levels of the glass in our DFT code, once with HSE06 and twice with dielectric-dependent PBE0, 6 runs (99 atoms): 457 to 883 s each on 16 vCPUs (AMD EPYC, Intel Xeon).", "melt and quench of the insulator on the channel with PET-MAD, 10 runs (226 atoms): 941 to 1,281 s each on 16 vCPUs (AMD EPYC).", "r²SCAN relaxation of the stack in our DFT code, 10 runs (226 atoms): 225 to 646 s each on 16 vCPUs (AMD EPYC, Intel Xeon)."]}